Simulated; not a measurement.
{"formula": "Ca2Cu3Ga4Si", "space_group": "P-4m2", "property": "electric field gradients and quadrupole couplings", "method": {"name": "r²SCAN", "program": "dft", "known_error": "In our tests on 74 crystals, 83 quadrupole couplings of various elements lay typically 10% from the measured ones, and within 25% four times in five, though small ones can be far off."}, "notes": ["The gradients are for atoms at rest. Vzz is the tensor's principal value of largest size. A coupling is the size of eQVzz/h, for the isotope's tabulated quadrupole moment Q (Stone, IAEA, INDC(NDS)-0833, 2021). A site's number counts its element's sites in the structure's order."], "caution": "Some of these results are doubtful; see the notes after them.", "structure": {"cell": {"a": 4.038, "c": 10.699}, "sites": [["Ca", "2g", 0, 0.5, 0.2545], ["Cu", "1a", 0, 0, 0], ["Cu", "2g", 0, 0.5, 0.6347], ["Ga", "1c", 0.5, 0.5, 0.5], ["Ga", "1d", 0, 0, 0.5], ["Ga", "2g", 0, 0.5, 0.86], ["Si", "1b", 0.5, 0.5, 0]], "relaxed_in": "r²SCAN", "starting_structure": "a calculated one from the Alexandria database"}, "values": {"sites": {"Ca": {"Vzz_1e21_V_per_m2": 1.59, "asymmetry": 0.58, "isotope": "43Ca", "quadrupole_coupling_size_MHz": 1.57, "highest_NQR_line_MHz": 0.324}, "Cu1": {"Vzz_1e21_V_per_m2": -1.52, "asymmetry": 0.0, "Vzz_axis": "along c", "isotope": "63Cu", "quadrupole_coupling_size_MHz": 8.09, "highest_NQR_line_MHz": 4.04}, "Cu2": {"Vzz_1e21_V_per_m2": -1.76, "asymmetry": 0.4, "Vzz_axis": "along c (towards a neighbouring Ga)", "isotope": "63Cu", "quadrupole_coupling_size_MHz": 9.38, "highest_NQR_line_MHz": 4.81}, "Ga1": {"Vzz_1e21_V_per_m2": -4.74, "asymmetry": 0.0, "isotope": "69Ga", "quadrupole_coupling_size_MHz": 19.6, "highest_NQR_line_MHz": 9.8}, "Ga2": {"Vzz_1e21_V_per_m2": -3.59, "asymmetry": 0.0, "isotope": "69Ga", "quadrupole_coupling_size_MHz": 14.9, "highest_NQR_line_MHz": 7.43}, "Ga3": {"Vzz_1e21_V_per_m2": -3.34, "asymmetry": 0.49, "isotope": "69Ga", "quadrupole_coupling_size_MHz": 13.8, "highest_NQR_line_MHz": 7.17}, "Si": {"Vzz_1e21_V_per_m2": -1.96, "asymmetry": 0.0}}}, "ground_state": {"method": "r²SCAN", "program": "dft", "energy_above_hull_meV_per_atom": 59, "magnetic_order": "none"}, "notes_on_the_results": {"notes": ["By Löwdin's projections, Cu1's d orbitals hold 9.72 electrons, and dxy + dx²−y² − (dxz + dyz)/2 − dz² is +0.02, with z along the axis of Vzz; Cu2's d orbitals hold 9.70 electrons, and dxy + dx²−y² − (dxz + dyz)/2 − dz² is 0.00, with z along the axis of Vzz. These counts move charge from anions to cations, so they compare only between sites with like neighbours, and to about 0.03 electron. A positive imbalance makes Vzz more positive, but uneven p orbitals, which aren't counted, often outweigh it.", "At Ca, Ga1, Ga2, Ga3 and Si, a coarser mesh of k-points may change the gradient by up to a quarter, or by 0.04 × 10²¹ V/m² where it is small."]}, "run_times": {"this_property": ["r²SCAN single point with electric field gradients (10 atoms, 2,250 k-points): 28 s on 16 vCPUs (AMD EPYC).", "r²SCAN single point with electric field gradients (10 atoms, 1,024 k-points): 48 s on 4 vCPUs (AMD EPYC).", "r²SCAN single point (10 atoms, 486 k-points): 42 s on 4 vCPUs (AMD EPYC).", "Together these used 13 vCPU-minutes."]}}